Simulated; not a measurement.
{"formula": "KNaMnCl4", "space_group": "P2_1/m", "property": "relaxed structure and formation energy", "method": {"name": "r²SCAN+U+rVV10 (U = 1.7 eV on Mn)", "program": "dft", "known_error": "On oxides and halides with a U in our tests, it missed measured formation enthalpies by 0.03 eV per atom and volumes by 2% on average. Its competing phases and elements may have used any of our builds. Put on one zero, their energies agreed within 0.13 meV per atom in nine of ten, but about one magnetic run in fifty ended in another state."}, "notes": ["A learned potential took the relaxation's first steps, and DFT finished it. No distortion of lower symmetry was looked for, except any that an order of spins or orbitals brings, so the crystal may be unstable against one.", "The hull is built from a list of measured and predicted phases of these elements, in the same method. Most of those were relaxed by a learned potential and then loosely by DFT, which in a few left the potential's cell as it was.", "The energies of the metals with a U, and of O₂, F₂ and Cl₂, each have a shift that is fitted to measured formation enthalpies.", "A label such as Cl1 counts that element's sites, in the structure's order.", "The formation energy is relative to bcc K, bcc Na, Mn's fitted energy and Cl₂'s fitted energy.", "Our list of phases has no other structure of this formula, so none was compared.", "In our tests on five chlorides and bromides, the gap in r²SCAN with a U was up to 1.5 eV too narrow.", "r²SCAN+U+rVV10 can choose the wrong magnetic order, or give one to a crystal that really has none."], "values": {"formation_energy_eV_per_atom": -1.889, "energy_above_hull_meV_per_atom": 79, "band_gap_eV": 4.56, "gap_is_direct": false, "least_direct_gap_eV": 4.57, "density_g_per_cm3": 2.31, "volume_Å3_per_atom": 26.63, "magnetic_order": "antiferromagnetic", "kind_of_order_is_decided_in_this_method": true, "net_moment_μB_per_formula_unit": 0.0, "dimensions_of_bonding": 3, "is_polar": false, "nearest_neighbours_Å": {"Mn–Cl": 2.33, "Na–Cl": 2.79, "K–Cl": 3.0}, "neighbours": {"K": "8 Cl (6 at 3.00 to 3.25 and 2 at 3.71 Å) [1 more Cl at 4.39 Å]", "Na": "6 Cl at 2.79 to 2.95 Å [NaCl₆ trigonal prism]", "Mn": "4 Cl (1 at 2.33, 1 at 2.34 and 2 at 2.37 Å) [MnCl₄ tetrahedron, angles 95 to 115°]", "Cl1": "1 Mn at 2.33 Å, 1 Na at 2.79 Å and 1 K at 3.00 Å", "Cl2": "1 Mn at 2.34 Å, 1 Na at 2.95 Å and 3 K (1 at 3.05 and 2 at 3.71 Å)", "Cl3": "1 Mn at 2.37 Å, 2 Na at 2.89 and 2.92 Å and 2 K at 3.22 and 3.25 Å"}, "shortest_distances_of_other_pairs_Å": {"Na–Mn": 3.52, "K–Mn": 3.83}, "lowest_mixture_of_other_formulas": [{"formula": "KMnCl3", "space_group": "Pnma", "share_of_atoms": 0.714, "formation_energy_eV_per_atom": -1.919, "structure_is_from": "the Materials Project"}, {"formula": "NaCl", "space_group": "Fm-3m", "share_of_atoms": 0.286, "formation_energy_eV_per_atom": -2.091, "structure_is_from": "the Materials Project"}], "energy_above_that_mixture_meV_per_atom": 79}, "structure": {"cell": {"a": 6.812, "b": 6.913, "c": 8.262, "beta": 106.63}, "sites": [["K", "2e", 0.2343, 0.25, 0.0508], ["Na", "2e", 0.2143, 0.25, 0.5561], ["Mn", "2e", 0.7544, 0.25, 0.671], ["Cl", "2e", 0.5269, 0.25, 0.4], ["Cl", "2e", 0.5631, 0.25, 0.8655], ["Cl", "4f", -0.0001, 0.4966, 0.2745]], "relaxed_in": "r²SCAN+U+rVV10 (U = 1.7 eV on Mn)", "before_relaxation": {"source": "a calculated one from the Alexandria database", "space_group": "P2_1/m", "cell": {"a": 6.975, "b": 7.189, "c": 8.461, "beta": 106.8}, "sites": [["K", "2e", 0.2427, 0.25, 0.0547], ["Na", "2e", 0.2109, 0.25, 0.5518], ["Mn", "2e", 0.7501, 0.25, 0.6722], ["Cl", "2e", 0.5309, 0.25, 0.407], ["Cl", "2e", 0.5523, 0.25, 0.8536], ["Cl", "4f", 0.0147, 0.5037, 0.2752]]}}, "notes_on_the_results": {"notes": ["Through its 6 Cl, Na shares edges with 2 Na and 2 Mn, and corners with 2 Mn. Through its 4 Cl, Mn shares edges with 2 Na, and corners with 2 Na. That count leaves out K.", "Occupations of the d shells' natural orbitals, out of 1 for each spin, with U = 1.7 eV on Mn: Mn, majority 1.00 × 2, 0.99 × 3 and minority 0.08 × 2, 0.07, 0.04 × 2.", "The band gap is indirect, from the zone-boundary point k = (0.5, 0, 0) to Γ. The least direct gap lies at Γ. Here k is in the reciprocal axes of the conventional cell."]}, "run_times": {"relaxation_and_ground_state": ["The learned potential PET-OMat, first guess at the structure, which DFT may not use (14 atoms): 9 s on 4 vCPUs (Intel Xeon).", "r²SCAN+U+rVV10 single point, 6 runs (14 atoms, spin-polarised): from 11 s (24 k-points, light settings) to 29 s (24 k-points) on 4 vCPUs (Intel Xeon), summing to 2.1 min.", "r²SCAN+U+rVV10 single point, 10 runs (spin-polarised): from 5 s (28 atoms, 12 k-points, light settings) to 27 s (14 atoms, 120 k-points) on 16 vCPUs, summing to 1.7 min.", "r²SCAN+U+rVV10 relaxation (14 atoms, 24 k-points, spin-polarised, 6 steps): 19 s on 16 vCPUs (Intel Xeon).", "r²SCAN+U+rVV10 single point with band energies, 2 runs (14 atoms, 120 k-points, spin-polarised): 20 s (bands at 85 k-points) and 43 s (bands at 20 k-points) on 16 vCPUs.", "Together these used 59 vCPU-minutes."]}}